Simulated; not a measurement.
{"formula": "Li3NiCoMnO6", "space_group": "C2", "property": "effective masses", "method": {"name": "r²SCAN+U without spin–orbit coupling or phonons, as the bare bands' conductivity masses, averaged over each edge's carriers at 300 K", "program": "The DFT code and BoltzTraP2 26.3.1"}, "notes": ["A carrier's mass is the harmonic mean over directions.", "The distance to the next band is the least at one k-point, among the states within 0.1 eV of the edge.", "The moments are held in their order, which a real crystal may have lost at 300 K. Another order, even of nearly the same energy, can halve or double a heavy mass.", "These masses can depend strongly on the U, and with the same U two codes differed by a quarter in one of our tests. Real carriers in such a crystal may hop as small polarons, which are left out.", "The remaining notes are on the crystal's structure and ground state.", "In our tests on oxides, the gap in r²SCAN with a U missed measured ones by 0.5 eV on average, and was about as often too wide as too narrow.", "r²SCAN+U can choose the wrong magnetic order, or give one to a crystal that really has none."], "caution": "Some of these results are doubtful; see the notes after them.", "structure": {"cell": {"a": 4.962, "b": 8.574, "c": 5.014, "beta": 109.4}, "sites": [["Li", "2a", 0, 0, 0], ["Li", "2a", 0, 0.3328, 0], ["Li", "2a", 0, 0.6704, 0], ["Ni", "2b", 0, 0.1669, 0.5], ["Co", "2b", 0, 0.8336, 0.5], ["Mn", "2b", 0, 0.5, 0.5], ["O", "4c", 0.2223, 0.6654, 0.7264], ["O", "4c", 0.247, 0.4911, 0.2774], ["O", "4c", 0.2498, 0.3442, 0.7246]], "relaxed_in": "r²SCAN+U (U = 2.4 eV on Ni, 2.3 eV on Co and 1.7 eV on Mn)", "starting_structure": "a calculated one from the Materials Project"}, "values": {"electron_mass_mₑ": 5.3, "electron_masses_by_direction_mₑ": {"along [101]": 2.0, "along b": 31, "along [10−1]": 33}, "electron_density_of_states_mass_mₑ": 7.6, "effective_density_of_conduction_states_at_300_K_per_cm3": 5.3e+20, "distance_to_the_next_conduction_band_of_its_spin_eV": 0.08, "hole_mass_mₑ": 3.9, "hole_masses_by_direction_mₑ": {"along [101]": 2.7, "along b": 2.8, "at 2° from [10−1]": 24}, "hole_density_of_states_mass_mₑ": 4.7, "effective_density_of_valence_states_at_300_K_per_cm3": 2.5e+20, "distance_to_the_next_valence_band_of_its_spin_eV": 0.06}, "ground_state": {"method": "r²SCAN+U", "program": "dft", "energy_above_hull_meV_per_atom": 12, "magnetic_order": "antiferromagnetic"}, "notes_on_the_results": {"notes": ["The magnetic cell is twice as large as the crystal's primitive cell. That folds the bands, so the next band can be the same one, brought from another wavevector."], "on_the_method": {"known_error": "We have no test on magnets or on bands as narrow as its electrons' and holes', whose masses depend strongly on the functional and the U, and whose real carriers often hop as small polarons."}}, "run_times": {"this_property": ["r²SCAN+U single point with band energies, 5 runs (24 atoms, 224 k-points, spin-polarised): from 21 s (bands at 14 k-points) to 3.0 min (bands at 293 k-points) on 16 vCPUs (Intel Xeon), summing to 8.8 min.", "BoltzTraP2, band interpolation and Boltzmann transport (24 atoms, 8 bands, 357 irreducible k-points): 7 s on 4 vCPUs (AMD EPYC).", "Together these used 2.4 vCPU-hours."]}}